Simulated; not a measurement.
{"formula": "CrPd14Bi", "space_group": "P4/mmm", "property": "Bader charges", "method": {"name": "r²SCAN, with Bader's analysis of the density", "program": "our DFT code", "known_error": "In our tests on over 100 crystals, our DFT code's and VASP's mean charges of an element differed by 0.01 e in the median, and by about 0.3 e at most, in perchlorates, where our DFT code's match a calculation with all the electrons."}, "notes": ["Sites are numbered by element in the order of the structure's list, and are given only where an element's atoms differ by 0.05 e or more.", "A Bader charge is not an oxidation state: in a salt it's usually smaller, and in an alloy it also counts how the atoms share the space.", "Our own script averages the atoms' charges, and gives any maximum of the density on a bond between two like atoms of a non-metal or metalloid to those atoms.", "Electrons between the atoms, as in an electride, count as an atom's unless the density has a maximum there.", "The values leave out spin–orbit coupling.", "The remaining notes are on the crystal's structure and ground state.", "r²SCAN puts the magnetic metals Cr, Fe and Co too low in energy beside many of their compounds, so one that has been made can seem unstable, most of all where that element is among its competing phases.", "r²SCAN can give a metal moments that are too large, or that the real one lacks, and can choose the wrong order."], "caution": "The crystal's structure or ground state is in some doubt; see the notes after the results.", "structure": {"cell": {"a": 5.61, "c": 7.838}, "sites": [["Cr", "1a", 0, 0, 0], ["Pd", "1b", 0, 0, 0.5], ["Pd", "1d", 0.5, 0.5, 0.5], ["Pd", "2e", 0, 0.5, 0.5], ["Pd", "2f", 0, 0.5, 0], ["Pd", "8r", 0.2458, 0.2458, 0.2516], ["Bi", "1c", 0.5, 0.5, 0]], "relaxed_in": "r²SCAN", "starting_structure": "a calculated one from the Alexandria database"}, "values": {"mean_charges_e": {"Cr": 1.03, "Pd": -0.13, "Bi": 0.76}, "charges_of_unlike_sites_e": {"Pd1": -0.03, "Pd2": -0.03, "Pd3": -0.03, "Pd4": -0.25, "Pd5": -0.15}, "mean_basin_volumes_Å3": {"Cr": 11.0, "Pd": 15.6, "Bi": 17.2}}, "ground_state": {"method": "r²SCAN", "program": "our DFT code", "energy_above_hull_meV_per_atom": 25, "magnetic_order": "ferromagnetic", "kind_of_order_is_decided_in_this_method": false}, "notes_on_the_results": {"notes": ["The remaining notes are on the crystal's structure and ground state.", "The magnetic order is undecided, since the lowest states are too close to rank with confidence."]}, "run_times": {"this_property": ["Our DFT code, r²SCAN single point with Bader charges (16 atoms, 864 k-points, spin-polarised): 2.0 min on 16 vCPUs (Intel Xeon)."]}}